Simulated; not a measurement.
{"formula": "BaRh6Bi4", "space_group": "P-6m2", "property": "electric field gradients and quadrupole couplings", "method": {"name": "r²SCAN", "program": "dft", "known_error": "In our tests on 74 crystals, 83 quadrupole couplings of various elements lay typically 10% from the measured ones, and within 25% four times in five, though small ones can be far off."}, "notes": ["The gradients are for atoms at rest. Vzz is the tensor's principal value of largest size. A coupling is the size of eQVzz/h, for the isotope's tabulated quadrupole moment Q (Stone, IAEA, INDC(NDS)-0833, 2021, and for Bi arXiv:2503.19488). A site's number counts its element's sites in the structure's order. The gradients are calculated with harder PAW data than usual, which can change the gradients at elements other than Bi by about a tenth.", "Spin–orbit coupling is left out, which can move the gradients at and beside Bi. In our tests it moved some heavy elements' by next to nothing, and Bi's in Bi₂Se₃ by over half."], "caution": "Some of these results are doubtful; see the notes after them.", "values": {"sites": {"Ba": {"Vzz_1e21_V_per_m2": -1.48, "asymmetry": 0.0, "isotope": "137Ba", "quadrupole_coupling_size_MHz": 8.43, "highest_NQR_line_MHz": 4.22}, "Rh1": {"Vzz_1e21_V_per_m2": -0.62, "asymmetry": 0.43}, "Rh2": {"Vzz_1e21_V_per_m2": 3.12, "asymmetry": 0.31}, "Bi1": {"Vzz_1e21_V_per_m2": -9.52, "asymmetry": 0.0, "Vzz_axis": "along c", "isotope": "209Bi", "quadrupole_coupling_size_MHz": 97.2, "highest_NQR_line_MHz": 16.2}, "Bi2": {"Vzz_1e21_V_per_m2": 24.3, "asymmetry": 0.8, "Vzz_axis": "at right angles to c", "isotope": "209Bi", "quadrupole_coupling_size_MHz": 248, "highest_NQR_line_MHz": 39.1}}}, "structure": {"cell": {"a": 7.808, "c": 4.247}, "sites": [["Ba", "1a", 0, 0, 0], ["Rh", "3j", 0.5378, 0.4622, 0], ["Rh", "3k", 0.2064, 0.7936, 0.5], ["Bi", "1c", "1/3", "2/3", 0], ["Bi", "3k", 0.8079, 0.1921, 0.5]], "relaxed_in": "r²SCAN", "starting_structure": "a calculated one from the Alexandria database"}, "ground_state": {"method": "r²SCAN", "program": "dft", "energy_above_hull_meV_per_atom": 100, "magnetic_order": "none"}, "notes_on_the_results": {"notes": ["By Löwdin's projections, Bi1's p orbital along the axis of Vzz holds 1.06 electrons, and the two across it 1.06 each on average; Bi2's p orbital along the axis of Vzz holds 0.98 electrons, and the two across it 1.10 each on average. These counts move charge from anions to cations, so they compare only between sites with like neighbours, and to about 0.03 electron. In our tests an imbalance of under 0.2 electron followed the gradient poorly.", "At Ba, Rh1 and Rh2, a coarser mesh of k-points may change the gradient by up to a quarter, or by 0.04 × 10²¹ V/m² where it is small."]}, "run_times": {"this_property": ["r²SCAN single point with electric field gradients, 2 runs (11 atoms, 800 eV cutoff): 2.3 min (588 k-points) and 3.7 min (960 k-points) on 4 vCPUs (Intel Xeon).", "r²SCAN single point (11 atoms, 588 k-points): 87 s on 4 vCPUs (Intel Xeon).", "Together these used 30 vCPU-minutes."]}}